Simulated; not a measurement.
{"formula": "C6H8F5NS", "space_group": "P-1", "property": "effective masses", "method": {"name": "r²SCAN+rVV10 without spin–orbit coupling or phonons, as the bare bands' conductivity masses, averaged over each edge's carriers at 300 K", "program": "The DFT code and BoltzTraP2 26.3.1"}, "notes": ["A carrier's mass is the harmonic mean over directions.", "The distance to the next band is the least at one k-point, among the states within 0.1 eV of the edge.", "A density-of-states mass gives the effective density of states at 300 K, and can lie under the conductivity mass where a band isn't parabolic.", "Values are capped at 50 mₑ. A heavier mass is only rough, and the interpolation's noise can make it far too light.", "Coordinates of k are in the reciprocal axes of the conventional cell.", "The remaining notes are on the crystal's structure and ground state.", "In a crystal of molecules, the gap in r²SCAN+rVV10 was typically 35 to 45% narrower than by G₀W₀ in our tests."], "caution": "Some of these results are doubtful; see the notes after them.", "structure": {"cell": {"a": 7.09, "b": 7.74, "c": 8.794, "alpha": 62.31, "beta": 82.83, "gamma": 73.13}, "sites": [["C", "2i", 0.0398, 0.1216, 0.1764], ["C", "2i", 0.053, 0.9396, 0.3258], ["C", "2i", 0.0817, 0.169, 0.6448], ["C", "2i", 0.1136, 0.8117, 0.9395], ["C", "2i", 0.1859, 0.2389, 0.1445], ["C", "2i", 0.2448, 0.9255, 0.9052], ["H", "2i", 0.0795, 0.3104, 0.5321], ["H", "2i", 0.1701, 0.8816, 0.4182], ["H", "2i", 0.1435, 0.3283, 0.2158], ["H", "2i", 0.1304, 0.6729, 0.0581], ["H", "2i", 0.1937, 0.342, 1.0088], ["H", "2i", 0.3315, 0.1377, 0.1927], ["H", "2i", 0.328, 0.1813, 0.7406], ["H", "2i", 0.3637, 0.8834, -0.0077], ["N", "2i", 0.226, 0.0997, 0.7603], ["S", "2i", 0.4604, 0.5485, 0.6607], ["F", "2i", 0.21, 0.5659, 0.7021], ["F", "2i", 0.2871, 0.4786, 0.3497], ["F", "2i", 0.421, 0.7912, 0.6087], ["F", "2i", 0.4805, 0.4972, 0.8552], ["F", "2i", 0.5102, 0.2564, 0.756]], "relaxed_in": "r²SCAN+rVV10", "starting_structure": "a measured one from the Crystallography Open Database"}, "values": {"electron_mass_mₑ": 6.0, "electron_masses_by_direction_mₑ": {"along c": 2.5, "at 10° from the normal to the bc plane": 10, "at 6° from the normal to the ac plane": "over 50"}, "electron_density_of_states_mass_mₑ": 7.8, "effective_density_of_conduction_states_at_300_K_per_cm3": 5.5e+20, "conduction_bottom_at": "zone-boundary point k = (0.5, 0, −0.5)", "distance_to_the_next_conduction_band_eV": 0.19, "hole_mass_mₑ": 43, "hole_masses_by_direction_mₑ": {"at 6° from c": 27, "at 14° from a": 46, "at 9° from the normal to the ac plane": "over 50"}, "hole_density_of_states_mass_mₑ": 17, "effective_density_of_valence_states_at_300_K_per_cm3": 1.7e+21, "valence_top_at": "zone-boundary point k = (0.5, 0, 0)", "distance_to_the_next_valence_band_eV": 0.41}, "ground_state": {"method": "r²SCAN+rVV10", "program": "dft", "energy_above_hull_meV_per_atom": 294, "magnetic_order": "none"}, "notes_on_the_results": {"notes": ["Electrons, whose edge lies at the zone-boundary point k = (0.5, 0, −0.5): 2.53 mₑ along c, 10.4 at 10° from the normal to the bc plane and 82 at 6° from the normal to the ac plane, with a harmonic mean of 5.96. Their density-of-states mass, with all bands and valleys, is 7.79 mₑ. At the edge's own wavevector, the next band lies 0.35 eV higher. Among the states within 0.1 eV of the edge, that vertical distance falls to about 0.19 eV.", "Holes, whose edge lies at the zone-boundary point k = (0.5, 0, 0): 27.2 mₑ at 6° from c, 46.4 at 14° from a and 87 at 9° from the normal to the ac plane, with a harmonic mean of 43.0. Their density-of-states mass, with all bands and valleys, is 16.6 mₑ. At the edge's own wavevector, the next band lies 0.53 eV lower. Among the states within 0.1 eV of the edge, that vertical distance falls to about 0.41 eV.", "HSE06 puts the valence top at Γ, so the holes' masses may differ from these.", "The remaining notes are on the crystal's structure and ground state.", "The crystal's relaxation moved far from the starting structure.", "Its volume ends 10% smaller and its cell's b ends 8% shorter than in the measured structure from which it began. The calculation leaves out thermal and zero-point expansion."], "on_the_method": {"known_error": "We have no test on crystals of molecules or on bands as narrow as its electrons' and holes', whose masses depend strongly on the functional, and whose real carriers often hop as small polarons."}}, "run_times": {"this_property": ["r²SCAN+rVV10 single point with band energies, 4 runs (42 atoms, 36 k-points): from 9 s (bands at 71 k-points) to 40 s (bands at 320 k-points) on 16 vCPUs, summing to 1.7 min.", "BoltzTraP2, band interpolation and Boltzmann transport (42 atoms, 4 bands, 333 irreducible k-points): 3 s on 4 vCPUs (Intel Xeon).", "Together these used 27 vCPU-minutes."]}}